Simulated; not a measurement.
{"film": "Mo", "face": "Mo(321)", "precursor": "Mo(N(CH3)2)4", "co_reactants": ["O3", "H2"], "about": "A calculated cycle of thermal atomic layer deposition (ALD), in growth on one face of the film itself, so it says nothing of nucleation on another material. Its values are calculated, and use a measurement only where they say so. The precursor and the process may never have been tried, and volatility wasn't calculated. * marks an adsorbed species, (g) a gas and (s) a solid. Formulas show which atoms are joined, and no multiple bonds.", "caveat": "In rev-vdW-DF2's tests of this slab with Cl, CO and an adatom, a finer k-mesh than the energies' moved an energy of adsorption by up to 0.02 eV (0.9%), a wider cell (where the site was the same) by 0.010 eV (0.5%), and more held layers by 0.007 eV (0.4%), where the percentages are of those energies' mean size.", "series": ["Thermal ALD on Mo(321) with O3 and then H2, in which the metal's precursor changes", "Thermal ALD on Mo(321) from Mo(N(CH3)2)4, in which the co-reactant changes", "Thermal ALD from Mo(N(CH3)2)4 and O3 and then H2, in which the film or its face changes"], "conditions": "Mo(N(CH3)2)4 at 10 Pa for 2 s, then O3 at 100 Pa for 10 s, then H2 at 100 Pa for 10 s, each followed by 5 s in vacuum.", "method": {"slab": "The slab was cut from the crystal at rev-vdW-DF2's lattice (a = 3.149 Å), and is 8.2 Å thick, with its lowest 45% of atoms held. It has narrow (110) terraces, between close-packed steps.", "dft": "Plane-wave PAW DFT in our DFT code. Each adsorbed fragment and each step was calculated alone on a slab about 11 to 14 Å wide. Learned potentials proposed poses and paths, and rev-vdW-DF2 gave the structures and the adsorbates' harmonic vibrations. r²SCAN+rVV10, optB88-vdW and RPBE are single points on those. optB88-vdW is close kin to rev-vdW-DF2, so their agreement shows little. RPBE has no dispersion, and can leave a molecule unbound on those structures, which acts as a false barrier to its landing, so its kinetics means little for bulky precursors.", "network": "The steps were listed by rule: the loss of each ligand, the scissions of small fragments, chosen transfers of H and of ligands, and the ways to volatile products. A step outside that list may be faster. A metal complex or silane that any of our cycles doses is taken only in the pose in which it lands, even where a step makes it on the face. Some have a form that is lower by 0.2 to about 2 eV, so such a step can be far too slow. A larger ligand breaks down only by the one or two routes that a rough search with the learned potential PET-MAD found easiest, and takes H in one order. That choice matters: for one Ru precursor, adding other cycles' carbon fragments cut the growth 7 to 600 times, and the precursor's own deposition thousands of times.", "rates": "Harmonic transition-state theory, on the adsorbates' own modes less a saddle's lowest, with those under 50 cm⁻¹ raised to that, and ideal gases with their full entropy. There's no tunnelling, and equivalent paths count once. Diffusion and a molecule's landing in its adsorbed state are assumed to have no barrier. An atom joins or leaves a solid, with no barrier, as a bare adatom. On a flat face a lone one usually lies well above the solid, so the last ligand may leave more easily at a real step or island. A metal atom can also do so with one of the face's O, as at a kink, and in a further run with one halogen. Either can give etching, which may or may not be real. Where DFT's layers of a compound film's own elements, or of Al or Zn, gather into islands, atoms also pass straight between those and the solids, which can speed etching as well as growth, though a step's values are a lone adatom's. Other atoms first have to leave theirs.", "simulation": "Our own mean-field rate equations, with 15 sites a nm² and nothing fitted to measurements, ran from the clean face for up to 100 cycles. Residues can go on building up for thousands, so even a growth that isn't marked as still changing may later fall, or stop. By-products never return, one with a metal, Si or B but no C or H leaves no faster than its vapour pressure in that functional allows (where it isn't also a reactant, and the calculated solids and 100 Pa of O2 can make it up; RPBE's is often many powers of ten above the others', and can give false etching), and the face keeps its structure. In a cycle, residues stay on top and block the face, and a solid that their chemical potentials favour is only noted. The precursor was also run by itself, on the steps that all its cycles on this face share, and once more with its metal's carbides, nitrides, oxides and phosphides free to grow and one atomic layer of the film within reach. Any carbon of its own can also become graphite, with no barrier, in a third such run, and in no other. In those three its own O, and its N except on a nitride, are crowded as its other fragments are. No other solid has a surface of its own, so the model can miss the growth of an oxide that ends a real window. The cycles ended sooner only where they repeated exactly, or were very slow to integrate. Any others are marked as still changing if their deposit varied by over 5% plus 0.005 atoms a nm² in the last 30, unless they swing. A swing's mean can depend on the time steps. Bare foreign adatoms that are under 1e-20 a site name no solid, unless the face also holds islands of them, or bare carbon chains.", "crowding": "A fragment's binding weakens as in DFT's layers of it, or of one with the same two or more atoms other than H, and steeply beyond the densest, which a small cell can make too sharp for a large ligand. Any other, and NH3, is raised by the layer's spreading pressure times its van der Waals footprint, and if it's volatile by at most its binding. Any attraction in DFT's layers is left out, unless single atoms gather into islands. A gas with a calculated vapour pressure counts as volatile above 1e-4 Pa, a sharp switch that can itself start or stop the growth. Only this cycle's own layers lend their curves, so another cycle on this face may crowd the same fragment differently. A molecule that may lie on top of the layer takes almost no room, so one that evaporates slowly can pile up past a layer. A metal complex's saddle is raised as its reactants are, and any other by the mean of its two sides. There are no hydrogen bonds between unlike species, so NH3 and H2O are hindered too much. In 5678 of our rev-vdW-DF2 calculations of a fragment or a saddle in a layer of another, made after this rule was chosen, the mean rise was 0.52 eV, and 0.80 eV by this rule, whose mean error was 0.50 eV (77% of the rises' mean size). 40% of those layers were of O, CO, Cl or F, and 75% on pure metals. A full layer can jam, since a step's products need their whole size in it, which can give a false lack of growth. Growth can be very sensitive to those sizes: making one residue 7% smaller cut one cycle's a hundredfold, and giving fragments that differ only in H their own sizes, in place of one, moved some onsets by over 200 K, in several functionals alike. The model also assumes that H crowds only H, that bare metal atoms crowd only each other, that a co-reactant's own O, N, halogen, Si, B, Al or Zn species crowd only each other (but for O beside a halide or oxide precursor), and that all the rest crowd each other. In DFT's layers those groups do crowd each other. The assumption stands in for a real layer's defects and for reactions on top of it, so the groups' amounts can add up to more than a real face holds. One further run has a single group. Where a layer was calculated in two cells, and its lone fragment binds more strongly in the wider one than in the narrower, that gain is left out, as is any smaller repulsion."}, "checks_against_measurements": ["This model missed our pass mark against published processes (70% of each outcome right, and temperatures within 50 K, better than guessing their median and 75% in order). So did an earlier version, whose cases guided its changes. It ran at its own doses, on flat faces, and is fitted to no case, but wasn't built blind to any. Growth counted, self-limited or not, at any temperature that the paper tried, unless one foreign solid stayed favoured. The figures are rev-vdW-DF2's. Its new cases are too few for a pass. Of 6 processes that grew the metal, it grew it in 3, but all of those are just old cases with one more dose. In 6 that grew an oxide or a nitride, it grew no metal, but nothing else either. For 7 precursors, its temperatures of decomposition were a mean 219 K from the published ones (42% of the absolute temperature; +162 K with its sign), or 120 K (23%; +40 K) if their carbon can become graphite, against 85 K for guessing their median. Many of the published ones are only upper bounds, and one is disputed. On the old cases, which are no test of the changes, it grew the metal in 19 of the 24 that did (RPBE in 4, and rev-vdW-DF2 in 2 if every adsorbate crowds every other), and wrongly in 3 of the 11 that didn't. It was off by 78 K (16%; +58 K) in 18 lowest reported temperatures of growth, against 47 K for guessing, and by 267 K (50%; +255 K) in 8 of decomposition, or 126 K (24%; +37 K) with graphite, against 86 K. Temperatures outside 50 to 650 °C count as those ends, and without graphite 9 of the 15 precursors didn't decompose below 650 °C. Most of the processes that grew the metal burn the ligands of Ru, Rh or Ir, and none confirms the model's growth from a chloride, or of a silicide or an aluminide.", "Against the tabulated enthalpies of 26 whole reactions of 12 precursors (halides, carbonyls and RuO₄), for each molecule of precursor, the mean absolute error was 1.57 eV (47% of the mean size) in rev-vdW-DF2, 1.59 (47%) in r²SCAN+rVV10, 1.94 (57%) in optB88-vdW and 1.76 (52%) in RPBE. Every one was too far uphill in every method, so the methods' spread doesn't show this error. VASP repeated three of them in all but RPBE, and was a further 0.05 to 0.36 eV uphill (2% to 13% of the error). In rev-vdW-DF2, 93 differences between them of over 0.3 eV (5.1 on average) were 15% off, and 95% had the right sign. So rev-vdW-DF2 missed our pass mark (0.5 eV and 15%). For 3 that burn two precursors' ligands, the mean absolute error was 5.53 eV (8.9% of the mean size) in rev-vdW-DF2, 4.46 (7.1%) in r²SCAN+rVV10, 5.67 (9.1%) in optB88-vdW and 4.88 (7.8%) in RPBE. So rev-vdW-DF2 missed our pass mark (the same).", "Against 15 barriers of small molecules on Ru, Rh, Ir and NiAl, derived from measurements (three are those of functionals that match molecular beams, one of them RPBE), the mean absolute error was 0.41 eV (46% of the mean size) in rev-vdW-DF2, 0.50 (55%) in r²SCAN+rVV10, 0.35 (39%) in optB88-vdW and 0.16 (18%) in RPBE. On average rev-vdW-DF2 put the 7 from the gas 0.56 eV (77%) too low, the 5 splittings on the surface 0.29 eV (31%) too low and the 3 recombinations 0.28 eV (22%) too high. In rev-vdW-DF2, 29 differences between them of over 0.2 eV (0.87 on average) were 58% off, and 86% had the right sign. So rev-vdW-DF2 missed our pass mark (0.2 eV and 25%, with differences under 50% off and 85% right in sign). RPBE met it. Trends between faces are barely tested. No measured case had a halogen, a precursor or a large ligand, or was on Mo or a silicide.", "Against 9 binding energies of H, O and small molecules on Ru, Rh and Ir, derived from measurements, the mean absolute error was 0.33 eV (29% of the mean size) in rev-vdW-DF2, 0.49 (43%) in r²SCAN+rVV10, 0.33 (29%) in optB88-vdW and 0.29 (25%) in RPBE. In rev-vdW-DF2, all of them were too strong. RPBE's error is mostly that of NH₃ and two alkanes, which it binds too weakly or not at all. In rev-vdW-DF2, 7 differences between them of over 0.2 eV (0.61 on average) were 25% off, and 100% had the right sign. So rev-vdW-DF2 missed our pass mark (0.2 eV and 25%, with differences under 50% off and 85% right in sign). Trends between faces are barely tested. No measured case had a halogen, a precursor or a large ligand, or was on Mo or a compound."], "this_network": {"fragments": 72, "steps": {"with a saddle": 136, "with no saddle on their lowest proposed path": 4, "with an estimated top": 1, "dropped, since a fragment of theirs falls apart by itself": 1}, "layers": 17}, "how_steps_are_given": "Each functional's list is the reaction energy and the barrier (electronic, in eV), and log10 of the rate constant per second at 200, 300 and 400 °C. All are for the bare face, and count from reactants that lie apart, so crowding changes them. A rate is the constant times each reactant's coverage, and a landing's is for one site at its dose's pressure. The bonds and the prefactor are rev-vdW-DF2's, and the prefactor goes with the electronic barrier at 300 °C. The lists of fastest steps rank only scissions, chosen transfers and desorption, and not additions or most other reverse steps, which may be faster.", "cycle": {"simulation": "rev-vdW-DF2's at 375 °C", "outcome": "self-limited growth", "its last cycle's balance for each Mo atom, to two figures, without traces but with side reactions, which an endless supply of gas can make huge": "Mo(N(CH3)2)4(g) + 1.1e+07 O3(g) → Mo(s) + 0.14 CH3NCH2(g) + 5.9 CO2(g) + 1.8 CO(g) + 10 H2(g) + 1.9 N2(g) + 1.6e+07 O2(g) + 1.5 H2O(g)", "doubt": "For its gases to leave at 375 °C, the model's crowding has to weaken their binding: O2's by at least 1.5 eV. On a real face they may stay, or react in another way.", "route": "One closed route along that cycle's net flows, for one unit of Mo. Others run beside it, so its net reaction needn't be the balance. On balance this route takes up no H2.", "net": {"reaction": "Mo(N(CH3)2)4(g) + 16/3 O3(g) → Mo(s) + 8 CO2(g) + 12 H2(g) + 2 N2(g)", "electronic energy, and free energy at 200, 300 and 400 °C with each gas at 1 bar, in eV": {"rev-vdW-DF2": [-35.77, -47.3, -49.25, -51.23], "r²SCAN+rVV10": [-37.03, -48.57, -50.52, -52.49], "optB88-vdW": [-36.2, -47.73, -49.68, -51.65], "RPBE": [-37.23, -48.76, -50.71, -52.68]}, "agreement": "The functionals agree on the sign at 300 °C, where they differ by up to 1.46 eV, or 3% of its mean size.", "by_other_methods": {"about": "Enthalpy at 298 K, partly from measurement. The gases and the solid's free atoms are in each method, in Gaussians, with rev-vdW-DF2's vibrations. The atoms condense by their elements' measured enthalpies of sublimation (CRC Handbook, 2000), and a compound forms from its elements in rev-vdW-DF2. It has no spin–orbit coupling, whose lowering of a heavy atom would put deposition further downhill. No rate or simulation uses it. Against the tabulated enthalpies of 12 reductions of gaseous halides and oxides by H₂, the mean absolute error was 0.46 eV (20% of the mean size) in ωB97M-V, 0.55 (23%) in ωB97M(2) and 0.35 (15%) in CCSD(T). So ωB97M-V missed our pass mark (0.5 eV and 15%). On the 26 reactions by which the slabs' methods were checked, the mean absolute error was 0.72 eV (21% of the mean size) in ωB97M-V, 0.85 (25%) in ωB97M(2) and 0.32 (9.4%) in CCSD(T). On the 3 that burn ligands, the mean absolute error was 1.68 eV (2.7% of the mean size) in ωB97M-V, 1.68 (2.7%) in ωB97M(2) and 0.32 (2.1%) in CCSD(T) (on the 1 that gave a value). No scored case had Rh or Ir.", "enthalpy_at_25_°C_eV": {"CCSD(T)": -41.96, "ωB97M-V": -42.83, "ωB97M(2)": -42.82}}}, "doses": [{"dose": "Mo(N(CH3)2)4", "sum": "Mo(N(CH3)2)4(g) → Mo(s) + 12 H2(g) + 2 N2(g) + 8 C*", "steps": [{"step": "Mo(N(CH3)2)4(g) → Mo(N(CH3)2)4*", "rev-vdW-DF2": [-4.31, 0.0, 3.7, 3.6, 3.6], "r²SCAN+rVV10": [-4.8, 0.0, 3.7, 3.6, 3.6], "optB88-vdW": [-4.26, 0.0, 3.7, 3.6, 3.6], "RPBE": [-0.95, 0.0, 3.7, 2.9, 1.7]}, {"step": "Mo(N(CH3)2)4* → Mo(N(CH3)2)3* + N(CH3)2*", "note": "Its lowest proposed path had no saddle. Any further barrier is the height of a pose on that path over the lowest one.", "rev-vdW-DF2": [-2.25, 0.08, 11.8, 12.0, 12.0], "r²SCAN+rVV10": [-2.41, 0.04, 12.2, 12.3, 12.3], "optB88-vdW": [-2.2, 0.1, 11.6, 11.8, 11.9], "RPBE": [-2.38, 0.15, 11.1, 11.4, 11.5], "log10_prefactor": 12.7}, {"step": "Mo(N(CH3)2)3* → Mo(N(CH3)2)2* + N(CH3)2*", "rev-vdW-DF2": [-1.23, 0.03, 12.6, 12.7, 12.7], "r²SCAN+rVV10": [-1.22, 0.02, 12.6, 12.7, 12.7], "optB88-vdW": [-1.25, 0.02, 12.7, 12.7, 12.7], "RPBE": [-1.6, 0.0, 13.0, 13.1, 13.1], "bonds_at_the_saddle": "Mo–N 2.71 Å", "log10_prefactor": 12.9}, {"step": "Mo(N(CH3)2)2* → Mo(N(CH3)2)* + N(CH3)2*", "rev-vdW-DF2": [-0.42, 0.38, 8.5, 9.2, 9.7], "r²SCAN+rVV10": [-0.48, 0.39, 8.4, 9.2, 9.7], "optB88-vdW": [-0.43, 0.37, 8.6, 9.3, 9.8], "RPBE": [-0.8, 0.37, 8.6, 9.3, 9.8], "bonds_at_the_saddle": "Mo–N 2.56 Å", "log10_prefactor": 12.6}, {"step": "Mo(N(CH3)2)* → Mo* + N(CH3)2*", "rev-vdW-DF2": [-0.37, 0.35, 9.1, 9.7, 10.2], "r²SCAN+rVV10": [-0.36, 0.35, 9.0, 9.7, 10.1], "optB88-vdW": [-0.38, 0.35, 9.0, 9.7, 10.2], "RPBE": [-0.37, 0.43, 8.3, 9.0, 9.6], "bonds_at_the_saddle": "Mo–N 2.53 Å", "log10_prefactor": 12.8}, {"step": "N(CH3)2* → CH3NCH2* + H*", "times": "4", "rev-vdW-DF2": [-0.34, 0.49, 8.8, 9.5, 10.0], "r²SCAN+rVV10": [-0.45, 0.48, 9.0, 9.6, 10.1], "optB88-vdW": [-0.24, 0.56, 8.0, 8.9, 9.5], "RPBE": [-0.16, 0.57, 7.9, 8.8, 9.4], "bonds_at_the_saddle": "C–H 1.56 Å", "log10_prefactor": 13.8}, {"step": "CH3NCH2* → CH3NCH* + H*", "times": "4", "rev-vdW-DF2": [-0.47, 0.46, 9.3, 10.0, 10.5], "r²SCAN+rVV10": [-0.57, 0.52, 8.7, 9.5, 10.1], "optB88-vdW": [-0.45, 0.49, 9.1, 9.8, 10.3], "RPBE": [-0.41, 0.46, 9.4, 10.1, 10.6], "bonds_at_the_saddle": "C–H 1.51 Å", "log10_prefactor": 14.1}, {"step": "CH3NCH* → CH3NC* + H*", "times": "4", "rev-vdW-DF2": [-0.43, 0.51, 9.2, 9.9, 10.5], "r²SCAN+rVV10": [-0.47, 0.58, 8.6, 9.4, 10.0], "optB88-vdW": [-0.44, 0.56, 8.7, 9.5, 10.1], "RPBE": [-0.43, 0.58, 8.5, 9.3, 10.0], "bonds_at_the_saddle": "C–H 1.48 Å", "log10_prefactor": 14.4}, {"step": "CH3NC* → CH3N* + C*", "times": "4", "rev-vdW-DF2": [-0.62, 0.8, 4.9, 6.3, 7.3], "r²SCAN+rVV10": [-0.72, 0.84, 4.5, 6.0, 7.1], "optB88-vdW": [-0.63, 0.8, 4.9, 6.3, 7.3], "RPBE": [-0.6, 0.84, 4.5, 6.0, 7.1], "bonds_at_the_saddle": "C–N 1.98 Å", "log10_prefactor": 13.4}, {"step": "CH3N* → CH2N* + H*", "times": "4", "rev-vdW-DF2": [-0.59, 0.46, 8.6, 9.2, 9.7], "r²SCAN+rVV10": [-0.7, 0.48, 8.4, 9.1, 9.5], "optB88-vdW": [-0.48, 0.54, 7.8, 8.5, 9.1], "RPBE": [-0.28, 0.62, 6.9, 7.8, 8.4], "bonds_at_the_saddle": "C–H 1.59 Å", "log10_prefactor": 13.3}, {"step": "CH2N* → HCN* + H*", "times": "4", "rev-vdW-DF2": [-0.39, 0.65, 7.8, 8.8, 9.5], "r²SCAN+rVV10": [-0.5, 0.7, 7.2, 8.3, 9.1], "optB88-vdW": [-0.4, 0.72, 7.1, 8.2, 9.0], "RPBE": [-0.55, 0.71, 7.2, 8.3, 9.1], "bonds_at_the_saddle": "C–H 1.57 Å", "log10_prefactor": 14.5}, {"step": "HCN* → CN* + H*", "times": "4", "rev-vdW-DF2": [-0.42, 0.55, 9.0, 9.8, 10.3], "r²SCAN+rVV10": [-0.51, 0.55, 9.0, 9.8, 10.3], "optB88-vdW": [-0.43, 0.61, 8.3, 9.2, 9.9], "RPBE": [-0.35, 0.68, 7.5, 8.6, 9.3], "bonds_at_the_saddle": "C–H 1.46 Å", "log10_prefactor": 14.6}, {"step": "CN* → C* + N*", "times": "4", "rev-vdW-DF2": [-0.22, 1.1, 1.3, 3.3, 4.7], "r²SCAN+rVV10": [-0.23, 1.22, 0.1, 2.3, 3.9], "optB88-vdW": [-0.23, 1.1, 1.4, 3.4, 4.8], "RPBE": [-0.24, 1.14, 1.0, 3.0, 4.5], "bonds_at_the_saddle": "C–N 2.05 Å", "log10_prefactor": 13.0}, {"step": "2 H* → H2*", "times": "12", "rev-vdW-DF2": [1.09, 1.13, 1.6, 3.8, 5.3], "r²SCAN+rVV10": [1.22, 1.23, 0.1, 2.6, 4.3], "optB88-vdW": [1.1, 1.15, 1.4, 3.6, 5.1], "RPBE": [1.1, 1.13, 1.5, 3.7, 5.2], "bonds_at_the_saddle": "H–H 1.11 Å", "log10_prefactor": 13.7}, {"step": "H2* → H2(g)", "times": "12", "rev-vdW-DF2": [0.44, 0.44, 10.3, 11.0, 11.5], "r²SCAN+rVV10": [0.57, 0.57, 8.9, 9.9, 10.5], "optB88-vdW": [0.41, 0.41, 10.6, 11.3, 11.8], "RPBE": [0.27, 0.27, 12.1, 12.5, 12.8], "log10_prefactor": 14.9}, {"step": "2 N* → N2*", "times": "2", "rev-vdW-DF2": [1.49, 1.7, -5.1, -2.0, 0.3], "r²SCAN+rVV10": [1.68, 1.91, -7.3, -3.8, -1.3], "optB88-vdW": [1.53, 1.74, -5.5, -2.3, 0.0], "RPBE": [1.61, 1.84, -6.6, -3.2, -0.8], "bonds_at_the_saddle": "N–N 1.72 Å", "log10_prefactor": 13.0}, {"step": "N2* → N2(g)", "times": "2", "rev-vdW-DF2": [1.91, 1.91, -3.3, 0.2, 2.6], "r²SCAN+rVV10": [2.03, 2.03, -4.6, -0.9, 1.7], "optB88-vdW": [1.79, 1.79, -2.1, 1.2, 3.5], "RPBE": [0.99, 0.99, 6.4, 8.2, 9.5], "log10_prefactor": 17.0}, {"step": "Mo* → Mo(s)", "reaction_energy_eV": {"rev-vdW-DF2": -0.52, "r²SCAN+rVV10": -0.58, "optB88-vdW": -0.5, "RPBE": -0.5}}]}, {"dose": "O3", "sum": "16/3 O3(g) + 8 C* → 8 CO2(g)", "steps": [{"step": "O3(g) → 3 O*", "times": "16/3", "note": "No minimum was found for O3*, whose pieces stand for it.", "rev-vdW-DF2": [-14.05, 0.0, 5.1, 5.0, 5.0], "r²SCAN+rVV10": [-15.09, 0.0, 5.1, 5.0, 5.0], "optB88-vdW": [-14.18, 0.0, 5.1, 5.0, 5.0], "RPBE": [-12.84, 0.0, 5.1, 5.0, 5.0]}, {"step": "C* + O* → CO*", "times": "8", "rev-vdW-DF2": [1.35, 1.9, -6.9, -3.4, -0.9], "r²SCAN+rVV10": [1.5, 2.06, -8.6, -4.8, -2.1], "optB88-vdW": [1.36, 1.9, -6.9, -3.4, -0.9], "RPBE": [1.21, 1.83, -6.2, -2.8, -0.4], "bonds_at_the_saddle": "C–O 1.81 Å", "log10_prefactor": 13.3}, {"step": "CO* + O* → CO2*", "times": "8", "rev-vdW-DF2": [1.21, 1.62, -5.1, -2.0, 0.1], "r²SCAN+rVV10": [1.28, 1.73, -6.2, -3.0, -0.7], "optB88-vdW": [1.2, 1.6, -4.9, -1.9, 0.2], "RPBE": [1.24, 1.69, -5.8, -2.6, -0.4], "bonds_at_the_saddle": "C–O 1.65 Å", "log10_prefactor": 12.2}, {"step": "CO2* → CO2(g)", "times": "8", "rev-vdW-DF2": [2.07, 2.07, -5.6, -1.8, 0.9], "r²SCAN+rVV10": [2.34, 2.34, -8.4, -4.1, -1.1], "optB88-vdW": [2.05, 2.05, -5.3, -1.5, 1.1], "RPBE": [1.08, 1.08, 5.0, 7.0, 8.3], "log10_prefactor": 16.5}]}]}, "competing_reactions": {"fastest_steps_of_each_reactant_and_ligand": {"Mo(N(CH3)2)4*": [{"step": "Mo(N(CH3)2)4* → Mo(N(CH3)2)3* + N(CH3)2*", "values": "as above"}, {"step": "Mo(N(CH3)2)4* → Mo(CH3NCH2)(N(CH3)2)3* + H*", "rev-vdW-DF2": [-0.79, 0.48, 9.2, 9.8, 10.4], "r²SCAN+rVV10": [-0.91, 0.54, 8.6, 9.4, 10.0], "optB88-vdW": [-0.81, 0.52, 8.8, 9.5, 10.1], "RPBE": [-1.17, 0.57, 8.2, 9.1, 9.7], "bonds_at_the_saddle": "C–H 1.45 Å", "log10_prefactor": 14.1}, {"step": "Mo(N(CH3)2)4* + O* → Mo(CH3NCH2)(N(CH3)2)3* + OH*", "rev-vdW-DF2": [-0.01, 0.99, 4.0, 5.7, 6.9], "r²SCAN+rVV10": [-0.05, 1.08, 3.0, 4.9, 6.2], "optB88-vdW": [-0.03, 0.95, 4.4, 6.1, 7.2], "RPBE": [-0.51, 0.64, 7.8, 8.8, 9.6], "bonds_at_the_saddle": "C–H 1.49 Å, H–O 1.17 Å", "log10_prefactor": 14.4}, {"step": "Mo(N(CH3)2)4* → Mo(N(CH3)2)4(g)", "rev-vdW-DF2": [4.31, 4.31, -23.7, -15.8, -10.2], "r²SCAN+rVV10": [4.8, 4.8, -28.9, -20.0, -13.8], "optB88-vdW": [4.26, 4.26, -23.2, -15.3, -9.8], "RPBE": [0.95, 0.95, 12.1, 13.1, 13.1], "log10_prefactor": 22.2}], "H2*": [{"step": "H2* → 2 H*", "rev-vdW-DF2": [-1.09, 0.04, 13.0, 13.1, 13.1], "r²SCAN+rVV10": [-1.22, 0.01, 13.0, 13.1, 13.1], "optB88-vdW": [-1.1, 0.05, 13.0, 13.1, 13.1], "RPBE": [-1.1, 0.03, 13.0, 13.1, 13.1], "bonds_at_the_saddle": "H–H 1.11 Å", "log10_prefactor": 13.4}, {"step": "H2* → H2(g)", "values": "as above"}], "N(CH3)2*": [{"step": "N(CH3)2* → CH3NCH2* + H*", "values": "as above"}]}, "the_precursor_alone": {"about": "One dose and purge of the precursor on the clean face at 400 °C, in rev-vdW-DF2's simulation.", "gases_given_off_less_taken_up_per_nm2": {"H2(g)": 13, "N2(g)": 1.8, "Mo(N(CH3)2)4(g)": -1.1, "CH3NCH2(g)": 0.16}, "left_on_each_nm2": {"C*": 6.6, "C2*": 1.0, "N*": 0.73}, "one_of_its_routes": "Mo(N(CH3)2)4(g) → Mo(s) + 12 H2(g) + 2 N2(g) + 8 C*", "steps": [{"step": "Mo(N(CH3)2)4(g) → Mo(N(CH3)2)4*", "values": "as above"}, {"step": "Mo(N(CH3)2)4* → Mo(N(CH3)2)3* + N(CH3)2*", "values": "as above"}, {"step": "Mo(N(CH3)2)3* → Mo(N(CH3)2)2* + N(CH3)2*", "values": "as above"}, {"step": "Mo(N(CH3)2)2* → Mo(N(CH3)2)* + N(CH3)2*", "values": "as above"}, {"step": "Mo(N(CH3)2)* → Mo* + N(CH3)2*", "values": "as above"}, {"step": "N(CH3)2* → CH3NCH2* + H*", "times": "4", "values": "as above"}, {"step": "CH3NCH2* → CH3NCH* + H*", "times": "4", "values": "as above"}, {"step": "CH3NCH* → CH3NC* + H*", "times": "4", "values": "as above"}, {"step": "CH3NC* → CH3N* + C*", "times": "4", "values": "as above"}, {"step": "CH3N* → CH2N* + H*", "times": "4", "values": "as above"}, {"step": "CH2N* → HCN* + H*", "times": "4", "values": "as above"}, {"step": "HCN* → CN* + H*", "times": "4", "values": "as above"}, {"step": "CN* → C* + N*", "times": "4", "values": "as above"}, {"step": "2 H* → H2*", "times": "12", "values": "as above"}, {"step": "H2* → H2(g)", "times": "12", "values": "as above"}, {"step": "2 N* → N2*", "times": "2", "values": "as above"}, {"step": "N2* → N2(g)", "times": "2", "values": "as above"}, {"step": "Mo* → Mo(s)", "values": "as above"}]}, "by_thermodynamics": {"about": "Each reactant's most favourable overall reaction by itself or with the film, whatever its rate, among the calculated solids and this network's gases, by rev-vdW-DF2's free energy at 300 °C.", "Mo(N(CH3)2)4": {"reaction": "23 Mo(s) + Mo(N(CH3)2)4(g) → 8 Mo2C(s) + 4 Mo2N(s) + 12 H2(g)", "electronic energy, and free energy at 200, 300 and 400 °C with each gas at 1 bar, in eV": {"rev-vdW-DF2": [-6.61, -15.47, -16.73, -18.03], "r²SCAN+rVV10": [-4.98, -13.84, -15.09, -16.4], "optB88-vdW": [-6.14, -14.99, -16.25, -17.55], "RPBE": [-2.38, -11.24, -12.49, -13.79]}, "agreement": "The functionals agree on the sign at 300 °C, where they differ by up to 4.24 eV, or 28% of its mean size."}, "O3": {"reaction": "3/2 Mo(s) + O3(g) → 3/2 MoO2(s)", "electronic energy, and free energy at 200, 300 and 400 °C with each gas at 1 bar, in eV": {"rev-vdW-DF2": [-10.72, -9.65, -9.43, -9.23], "r²SCAN+rVV10": [-11.53, -10.45, -10.24, -10.03], "optB88-vdW": [-11.21, -10.13, -9.92, -9.71], "RPBE": [-9.26, -8.18, -7.97, -7.76]}, "agreement": "The functionals agree on the sign at 300 °C, where they differ by up to 2.27 eV, or 24% of its mean size."}, "H2": "none"}, "decomposition_in_the_gas": {"method": "Single points in Gaussian bases in our DFT code, on PBE0-D3(BJ) structures, for the single steps that a search with the learned potential OrbMol-v2 found likeliest. Saddles have transition-state theory's rates, and bonds that break without one a ceiling, from rejoining at every collision. The rates are for 10 Pa of the vapour in 100 Pa of N2, and are forward ones alone, so less is lost where the products rejoin. Surfaces, chains and routes of several steps aren't counted, and can be far faster. Against 5 measured rates of silanes' and aluminium alkyls' eliminations at high pressure, the rates were off by a mean factor of 18.1 in ωB97M-V, 19.8 in PBE0-D3(BJ) and 86.0 in r²SCAN-D4. As free-energy barriers, in ωB97M-V, 8 differences between them of over 0.2 eV (0.68 on average) were 29% off, and 100% had the right sign. So ωB97M-V missed our pass mark (tenfold, with differences under 50% off and 85% right in sign). No transition metal's rate was checked, nor the slowing at low pressure. These rates aren't in the simulation.", "Mo(N(CH3)2)4": {"fastest_at_400_°C": "Mo(N(CH3)2)4 → Mo(N(CH3)2)3(CH3N) + CH3", "log10 of a ceiling on the calculated channels' forward rate per second at 200, 300 and 400 °C": {"ωB97M-V": [-1.0, 2.5, 5.1], "PBE0-D3(BJ)": [0.7, 4.1, 6.2], "r²SCAN-D4": [4.8, 6.6, 6.8], "ωB97M(2)": [0.7, 4.1, 6.2]}}, "O3": {"fastest_at_400_°C": "O3 → O2 + O", "log10 of a ceiling on the calculated channels' forward rate per second at 200, 300 and 400 °C": {"ωB97M-V": [0.5, 1.8, 2.7], "PBE0-D3(BJ)": [0.5, 1.8, 2.7], "r²SCAN-D4": [-1.4, 0.2, 1.4], "ωB97M(2)": [0.3, 1.6, 2.5], "CCSD(T)": [-1.6, 0.1, 1.3]}}, "H2": {"fastest_at_400_°C": "H2 → 2 H", "log10 of a ceiling on the calculated channels' forward rate per second at 200, 300 and 400 °C": {"ωB97M-V": [-39.8, -31.6, -25.8], "PBE0-D3(BJ)": [-38.0, -30.1, -24.5], "r²SCAN-D4": [-39.4, -31.3, -25.6], "ωB97M(2)": [-39.8, -31.6, -25.8], "CCSD(T)": [-40.2, -31.9, -26.1]}}}}, "simulated_growth": {"about": "Simulated every 25 °C. Growth is the metal's atoms a nm² in the last cycle, and counts from 0.15. It's unlimited, as in chemical vapour deposition, if it's over 30 or if a dose of the precursor by itself still deposits over a quarter as much after 200 to 1,900 s of it, on the shared steps, which lack any traps or routes that this cycle's add. That deposit may then still be changing, by tenfold or more. What one reactant deposits otherwise is named at about that share, and etching is a net loss of the metal. Such rates assume an endless supply of gas. Self-limited growth needn't be saturated, since the cycle may clear the residues that stop a reactant by itself. A window is where growth is self-limited, the metal's share of the deposit is within 9 at.% of the film's, the precursor doesn't go on depositing with its residues, and no foreign solid is named. One is named only if it's favoured at the end of every dose (in unlimited growth, of the precursor's), among the elements and the incomplete set of compounds, nearly all binary, that were calculated. The face also has to hold over one atom a nm² of each of its foreign elements, even if only in whole ligands, so a solid may be favoured within a window too. Of several, the one that gains most for each of its atoms is named, though another may be more stable. All four functionals put every checked deposition from a halide, a carbonyl or RuO4 too far uphill, by about half of its enthalpy's mean size, so a lack of growth, or etching, may be false even where they agree.", "doubt": "In the model all sites are alike, and each fragment and top has the best place that was found, so on this face every site can act as the step's edge, and the terraces have no paths of their own. The precursor's carbon has no sink in the model's main runs, so any that stays shuts the face, and limits the growth by assumption. A lack of deposition by the precursor alone, or a window's upper end, is therefore no sign that it's stable. In the other limit, if its carbon can also become graphite with no barrier, which may be too easy, the precursor alone first goes on depositing at 300 °C in rev-vdW-DF2. Only bare C atoms and chains become graphite, so any other fragments can jam the face, and delay that by over 100 K. MoO3 leaves as fast as its vapour pressure in the model allows at 350 °C in RPBE. That rate is an upper bound, and the pressure can be several powers of ten off, so any etching, onset or end of growth there is unsure. Up to 400 °C the film is etched as MoO3 in only some functionals (350 °C in RPBE), so that may be their error. At 350 °C that gas's vapour pressure is about 1e-16 Pa in rev-vdW-DF2, 1e-20 Pa in r²SCAN+rVV10, 1e-17 Pa in optB88-vdW and 1e-5 Pa in RPBE. Near or below the simulated amounts of C* and O*, DFT's layers rebuild the face or react, so their saturation is unsure, and a real face may go on reacting. Whether rev-vdW-DF2 has a window rests on which adsorbates are assumed to crowd each other.", "rev-vdW-DF2": {"outcomes": {"50 to 300 °C": "no growth of Mo, with solid MoO2 favoured", "325 °C": "self-limited growth, with solid MoO2 favoured", "350 to 650 °C": "self-limited growth"}, "°C": [100, 150, 200, 250, 300, 350, 400], "Mo in a cycle": [0, 0, 0, 0, 0.032, 1.1, 1.6], "Mo from the precursor alone, with no sink for its carbon": [0, 0, 0, 0, 0.0058, 0, 0], "Mo from the precursor alone, if its residues can form solids, and its carbon graphite, with no barrier": [0, 0, 0, 0.085, 0.35, 1.7, 6.3], "C left in broken ligands by its first dose": [8.8, 8.4, 7.7, 7.0, 6.6, 7.2, 8.6], "at_300_°C_where_the_cycles_give_no_growth": {"left_on_each_nm2": {"O*": 22, "MoO(N(CH3)2)*": 2.4, "N*": 1.1}}}, "r²SCAN+rVV10": {"outcomes": {"50 to 325 °C": "no growth of Mo, with solid MoO2 favoured", "350 to 375 °C": "self-limited growth, with solid MoO2 favoured", "400 to 650 °C": "self-limited growth"}, "°C": [100, 150, 200, 250, 300, 350, 400], "Mo in a cycle": [0, 0, 0, 0, 0, 0.57, 1.4], "Mo from the precursor alone, with no sink for its carbon": [0, 0, 0, 0, 0, 0, 0], "Mo from the precursor alone, if its residues can form solids, and its carbon graphite, with no barrier": [0, 0, 0.0085, 0.013, 0.19, 0.8, 3.7], "C left in broken ligands by its first dose": [9.2, 9.1, 8.7, 7.8, 7.3, 6.9, 8.0], "at_325_°C_where_the_cycles_give_no_growth": {"left_on_each_nm2": {"O*": 21, "MoO(N(CH3)2)*": 2.3, "N*": 1.5, "H*": 0.66}, "most_limiting_step": "None was confirmed. Making 2 OH* → H2O* + O* ten times faster both ways raises the growth a few cycles later from 0.058 to 0.095, the most of 31 tried that pile up no residue, but that gain fades. Over the last 20 of 200 more cycles the mean growth is 0.085 with that haste, and 0.058 without. No other step was followed so long."}}, "optB88-vdW": {"outcomes": {"50 to 325 °C": "no growth of Mo, with solid MoO2 favoured", "350 °C": "self-limited growth, with solid MoO2 favoured", "375 to 650 °C": "self-limited growth"}, "°C": [100, 150, 200, 250, 300, 350, 400], "Mo in a cycle": [0, 0, 0, 0, 0, 0.94, 1.6], "Mo from the precursor alone, with no sink for its carbon": [0, 0, 0, 0, 0.016, 0.0066, 0], "Mo from the precursor alone, if its residues can form solids, and its carbon graphite, with no barrier": [0, 0.0097, 0, 0.044, 0.21, 1.2, 5.7], "C left in broken ligands by its first dose": [8.6, 8.3, 7.6, 6.7, 6.5, 6.7, 8.0], "at_325_°C_where_the_cycles_give_no_growth": {"left_on_each_nm2": {"O*": 22, "MoO(N(CH3)2)*": 2.4, "N*": 1.1}, "most_limiting_step": "2 OH* → H2O* + O*, in the dose and purge of H2. Its barrier on the bare face is 0.99 eV. Made ten times faster both ways, it raises the growth a few cycles later from 0.035 to 0.056, the most of 28 tried that pile up no residue. Over the last 20 of 200 more cycles the mean growth is 0.053 with that haste, and 0.035 without."}}, "RPBE": {"outcomes": {"50 to 325 °C": "no growth of Mo, with solid Mo4O11 favoured", "350 °C": "etching, with solid Mo4O11 favoured", "375 to 400 °C": "no growth of Mo, with solid Mo4O11 favoured", "425 to 650 °C": "etching"}, "°C": [100, 150, 200, 250, 300, 350, 400], "Mo in a cycle": [0, 0, 0, 0, 0, -3.6, -0.018], "Mo from the precursor alone, with no sink for its carbon": [0, 0, 0, 0, 0, 0, 0], "Mo from the precursor alone, if its residues can form solids, and its carbon graphite, with no barrier": [0, 0, 0, 0, 0, 0, 0], "C left in broken ligands by its first dose": [5.4, 5.2, 4.9, 4.8, 4.6, 4.5, 4.4], "at_400_°C_where_the_cycles_give_no_growth": {"left_on_each_nm2": {"O*": 16, "N*": 5.4}}}, "rev-vdW-DF2, if every adsorbate crowds every other": {"50 °C": "no growth of Mo, with solid MoO2 favoured; the precursor by itself deposits more if its residues can form Mo2C", "75 to 100 °C": "no growth of Mo, with solid C favoured; the precursor by itself deposits more if its residues can form Mo2C", "125 °C": "no growth of Mo, with solid C favoured; the precursor by itself deposits more if its residues can form MoC", "150 to 225 °C": "no growth of Mo, with solid C favoured; the precursor by itself deposits more if its residues can form Mo2C", "250 °C": "no growth of Mo, with solid MoO2 favoured; the precursor by itself deposits more if its residues can form Mo2C", "275 to 650 °C": "no growth of Mo, with solid MoO2 favoured; the precursor by itself deposits more if its residues can form MoC"}}, "one_simulated_cycle": {"about": "Cycle 11 of rev-vdW-DF2's simulation at 375 °C, on each nm². Only the largest amounts are given.", "doses": [{"dose": "Mo(N(CH3)2)4", "gases_given_off_less_taken_up": {"H2(g)": 16, "N2(g)": 2.7, "CO(g)": 2.5, "CO2(g)": 1.8, "Mo(N(CH3)2)4(g)": -1.4, "CH3NCH2(g)": 0.2}, "left_after_its_purge": {"O*": 13, "C*": 5.3, "N*": 2.5, "C2*": 0.55, "MoO2*": 0.2}}, {"dose": "O3", "gases_given_off_less_taken_up": {"O2(g)": 22000000, "O3(g)": -15000000, "CO2(g)": 6.4}, "left_after_its_purge": {"O*": 21, "N*": 2.6, "MoO3*": 0.2}}, {"dose": "H2", "gases_given_off_less_taken_up": {"H2(g)": -2.1, "H2O(g)": 2.1}, "left_after_its_purge": {"O*": 19, "N*": 2.6, "MoO3*": 0.14}}]}, "simulated_window_up_to_400_°C": {"rev-vdW-DF2": "350 to 400 °C", "r²SCAN+rVV10": "400 °C", "optB88-vdW": "375 to 400 °C", "RPBE": "none", "agreement": "The functionals disagree on whether there is one.", "rev-vdW-DF2, if every adsorbate crowds every other": "none", "what the precursor's own deposition leaves of each window if its carbon can also become graphite with no barrier": {"rev-vdW-DF2": "none", "r²SCAN+rVV10": "none", "optB88-vdW": "none"}, "caveat": "Within rev-vdW-DF2's window, a long dose of the precursor by itself favours solid MoC. It might go on decomposing on that solid, which the model can't show, so a real window may end far lower.", "solids_within_a_cycle": "At 375 °C rev-vdW-DF2 favours solid MoC after Mo(N(CH3)2)4, by 0.31 eV an atom; and MoO2 after O3, by 1.68 eV an atom; and MoO2 after H2, by 0.40 eV an atom. The model keeps such atoms on top, for another dose to remove, so a real film may be less pure, or that solid.", "self-limited growth, without the window's other conditions": {"rev-vdW-DF2": "325 to 400 °C", "r²SCAN+rVV10": "350 to 400 °C", "optB88-vdW": "350 to 400 °C", "RPBE": "none"}}}